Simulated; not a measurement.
{"formula": "Cs4SrSn3Te9", "space_group": "R3", "property": "Mössbauer parameters", "of": {"nucleus": "119Sn"}, "method": {"name": "r²SCAN+rVV10", "program": "dft", "known_error": "In our tests its isomer shifts missed 27 measured ones by 0.12 mm/s on average, and its splittings were typically a quarter off, and too large for tin(II)."}, "notes": ["The parameters are for atoms at rest. Velocities are for the γ ray of 23.87 keV. The splitting has the sign of eQVzz, for the excited level's tabulated quadrupole moment Q of −132 mb (Stone, IAEA, INDC(NDS)-0833, 2021).", "The isomer shift is against CaSnO₃ or SnO₂, from the density at the nucleus by a straight line that is fitted to the measured shifts of 27 sites. How well it ranks similar crystals hasn't been tested.", "Spin–orbit coupling is left out, which can move the gradients at and beside Sn and Te. In our tests it moved some heavy elements' by next to nothing, and Bi's in Bi₂Se₃ by over half.", "Where the asymmetry is near 1, the signs and Vzz's axis say little.", "The remaining notes are on the crystal's structure and ground state.", "The gap in r²SCAN+rVV10 is typically 20 to 30% too narrow, by our tests."], "values": {"sites": {"Sn": {"isomer_shift_mm_per_s": 1.83, "quadrupole_splitting_mm_per_s": -0.76, "Vzz_1e21_V_per_m2": 8.19, "asymmetry": 0.84, "Vzz_axis": "at 79° to its shortest bond (to Te)"}}}, "structure": {"cell": {"a": 15.466, "c": 10.424}, "sites": [["Cs", "3a", 0, 0, 0], ["Cs", "9b", 0.0067, 0.4455, 0.301], ["Sr", "3a", 0, 0, 0.4497], ["Sn", "9b", 0.0164, 0.5724, 0.9097], ["Te", "9b", 0.0228, 0.1932, 0.2813], ["Te", "9b", 0.0292, 0.5919, 0.6436], ["Te", "9b", 0.1686, 0.1141, 0.6812]], "relaxed_in": "r²SCAN+rVV10", "starting_structure": "a guess, made by putting other elements into another crystal's structure, and relaxing or resizing it with learned potentials"}, "ground_state": {"method": "r²SCAN+rVV10", "program": "dft", "energy_above_hull_meV_per_atom": 0, "magnetic_order": "none"}, "notes_on_the_results": {"notes": ["By Löwdin's projections, Sn's valence shell holds 1.36 s and 2.28 p electrons, of which the p orbital along the axis of Vzz holds 0.73 electrons, and the two across it 0.77 each on average. These counts move charge from anions to cations, so they compare only between sites with like neighbours, and to about 0.03 electron. In our tests an imbalance of under 0.2 electron followed the gradient poorly. In a few test crystals an s electron was worth about +3.6 mm/s of shift, and a p electron −0.4."]}, "run_times": {"this_property": ["r²SCAN+rVV10 single point with electric field gradients (17 atoms, 4×4×4 k-mesh): 27 s on 16 vCPUs (Intel Xeon).", "r²SCAN+rVV10 single point (17 atoms, 4×4×4 k-mesh): 28 s on 16 vCPUs (Intel Xeon).", "Together these used 15 vCPU-minutes."]}}